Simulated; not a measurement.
{"formula": "TiNbPd6", "space_group": "P4/mmm", "property": "magnetic ground state among collinear orders", "method": {"name": "r²SCAN", "program": "dft", "known_error": "On metals with no moment on V to Ni or in an f shell in our tests, it told rightly whether a magnet has a net moment or is an antiferromagnet in 4 of 7, gave moments to 7 of 18 that have no magnetic order, and made weak magnets' moments several times too large. Its competing phases and elements may have used any of our builds. Put on one zero, their energies agreed within 0.13 meV per atom in nine of ten, but about one magnetic run in fifty ended in another state."}, "notes": ["The moments are spins alone, and a site's is that within a sphere whose radius is about 0.4 of its atom's shortest bond.", "r²SCAN can give a metal moments that are too large, or that the real one lacks, and can choose the wrong order."], "caution": "Some of these results are doubtful; see the notes after them.", "values": {"magnetic_order": "antiferromagnetic", "kind_of_order_is_decided_in_this_method": true, "net_moment_μB_per_formula_unit": 0.0, "site_moments_μB": {"Ti": [0.61, -0.61], "Nb": [0.46, -0.46]}, "list_of_orders": [{"order": "the ground state's order (spins opposed in all of the Ti–Ti pairs at 3.92 Å, all of the Nb–Nb pairs at 3.92 Å, all of the Nb–Ti pairs at 3.92 Å and none of the Ti–Ti pairs at 5.55 Å)", "energy_meV_per_magnetic_atom": -5.9}, {"order": "parallel spins", "energy_meV_per_magnetic_atom": 0}, {"order": "spins opposed in none of the Ti–Ti pairs at 3.92 Å and all at 5.55 Å (no moment on Nb)", "energy_meV_per_magnetic_atom": 0.5}]}, "structure": {"cell": {"a": 5.549, "c": 3.921}, "sites": [["Ti", "1a", 0, 0, 0], ["Nb", "1c", 0.5, 0.5, 0], ["Pd", "2f", 0, 0.5, 0], ["Pd", "4k", 0.2499, 0.2499, 0.5]], "relaxed_in": "r²SCAN", "starting_structure": "a calculated one from the Alexandria database"}, "ground_state": {"method": "r²SCAN", "program": "dft", "energy_above_hull_meV_per_atom": 73}, "notes_on_the_results": {"notes": ["By their coarse meshes of k-points, the list's energies can be several meV off.", "Spins are opposed in all of the Nb–Nb pairs at 3.92 Å and in all of the Ti–Ti pairs at 3.92 Å.", "This is the lowest state found from 12 collinear starts. The list's distances and energies, per Ti or Nb atom, are from rougher runs with fewer k-points, on the structure relaxed from parallel spins. With the full k-points, and relaxed only where that promised a gain, this state lies 7.8 meV per Ti or Nb atom below parallel spins. Relaxing this order promised next to no gain, so its structure is the one to which the parallel start relaxed. The list leaves out further states, from +7.9 up."]}}